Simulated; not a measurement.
{"formula": "Fe4Al13", "space_group": "C2/m", "property": "relaxed structure and ground state", "method": {"name": "revPBE", "program": "dft", "in_general": "The crystal is relaxed with density functional theory in a plane-wave PAW code, using revPBE, a GGA functional, with spin. DFT starts from a learned potential's guess (PET-MAD or PET-OMat) where that lies near the starting structure, and from the starting structure too where the guess goes far. A few collinear magnetic orders are tried wherever a moment survives, and the relaxation keeps the starting symmetry unless such an order lowers it. All this is at 0 K, for perfectly ordered crystals, without zero-point energy, spin–orbit coupling, a Hubbard U or long-range dispersion forces."}, "values": {"volume_Å3_per_atom": 14.61, "density_g_per_cm3": 3.84, "formation_energy_eV_per_atom": -0.306, "band_gap_eV": 0.0, "magnetic_order": "none"}, "structure": {"cell": {"a": 15.51, "b": 8.073, "c": 12.493, "beta": 107.69}, "sites": [["Fe", "4i", 0.0979, 0, 0.5147], ["Fe", "4i", 0.0985, 0, 0.8763], ["Fe", "4i", 0.4092, 0, 0.512], ["Fe", "4i", 0.4147, 0, 0.1172], ["Fe", "8j", 0.1802, 0.2934, 0.2222], ["Al", "2a", 0, 0, 0], ["Al", "4h", 0, 0.2498, 0.5], ["Al", "4i", 0.0211, 0, 0.6701], ["Al", "4i", 0.1766, 0, 0.2188], ["Al", "4i", 0.195, 0, 0.7274], ["Al", "4i", 0.2591, 0, 0.5385], ["Al", "4i", 0.2628, 0, 0.9648], ["Al", "4i", 0.4128, 0, 0.7117], ["Al", "4i", 0.4263, 0, 0.9198], ["Al", "4i", 0.4347, 0, 0.3268], ["Al", "8j", 0.0078, 0.2334, 0.1699], ["Al", "8j", 0.132, 0.212, 0.3903], ["Al", "8j", 0.1369, 0.2188, 0.0219], ["Al", "8j", 0.1783, 0.2805, 0.8346], ["Al", "8j", 0.1855, 0.2824, 0.6107]], "relaxed_in": "revPBE", "starting_structure": "a calculated one from the Materials Project", "before_relaxation": {"space_group": "C2/m", "cell": {"a": 15.302, "b": 7.987, "c": 12.301, "beta": 107.75}, "sites": [["Fe", "4i", 0.0967, 0, 0.5145], ["Fe", "4i", 0.0979, 0, 0.8763], ["Fe", "4i", 0.4092, 0, 0.5121], ["Fe", "4i", 0.4154, 0, 0.118], ["Fe", "8j", 0.1806, 0.2944, 0.2231], ["Al", "2a", 0, 0, 0], ["Al", "4h", 0, 0.251, 0.5], ["Al", "4i", 0.0206, 0, 0.6709], ["Al", "4i", 0.1748, 0, 0.2184], ["Al", "4i", 0.1942, 0, 0.7283], ["Al", "4i", 0.2599, 0, 0.544], ["Al", "4i", 0.263, 0, 0.9627], ["Al", "4i", 0.4147, 0, 0.7135], ["Al", "4i", 0.426, 0, 0.9202], ["Al", "4i", 0.434, 0, 0.3266], ["Al", "8j", 0.0072, 0.2342, 0.1689], ["Al", "8j", 0.1318, 0.2133, 0.3906], ["Al", "8j", 0.1376, 0.2186, 0.0223], ["Al", "8j", 0.1778, 0.2797, 0.8352], ["Al", "8j", 0.1853, 0.2827, 0.6111]]}}, "notes_on_the_results": {"notes": ["Relaxed Fe₄Al₁₃: space group C2/m, 51 atoms in the primitive cell, 14.61 Å³ per atom, 3.84 g/cm³", "Neighbours: Fe1 and Fe2 have 10 Al at 2.43 to 2.74 Å. Fe3 has 10 Al at 2.45 to 2.79 Å and 1 Fe at 2.92 Å. Fe4 has 11 Al at 2.47 to 2.87 Å. Fe5 has 9 Al at 2.37 to 2.62 Å. Al1 has 2 Fe at 2.48 Å and 8 Al (4 at 2.71 and 4 at 2.81 Å). Al2 has 4 Fe (2 at 2.49 and 2 at 2.50 Å) and 8 Al (4 at 2.80, 2 at 2.88 and 2 at 2.91 Å). Al3 has 3 Fe (1 at 2.48, 1 at 2.49 and 1 at 2.57 Å) and 7 Al (1 at 2.57, 2 at 2.84 and 4 at 2.88 Å). Al4, Al6 and Al7 have 2 Fe at 2.37 to 2.54 Å and 10 Al at 2.69 to 3.13 Å. Al5 and Al9 have 4 Fe at 2.49 to 2.72 Å and 7 Al at 2.54 to 2.83 Å. Al8 has 4 Fe (1 at 2.48, 2 at 2.50 and 1 at 2.87 Å) and 7 Al at 2.54 to 2.69 Å. Al10 has 3 Fe (1 at 2.46, 1 at 2.54 and 1 at 2.64 Å) and 7 Al at 2.55 to 2.91 Å. Al11 has 3 Fe (1 at 2.45, 1 at 2.56 and 1 at 2.60 Å) and 9 Al at 2.69 to 3.13 Å. Al12, Al14 and Al15 have 3 Fe at 2.47 to 2.79 Å and 9 Al at 2.64 to 3.09 Å. Al13 has 3 Fe (1 at 2.46, 1 at 2.47 and 1 at 2.82 Å) and 9 Al at 2.66 to 3.11 Å.", "Formation energy: −0.306 eV per atom, from ferromagnetic bcc Fe (space group Im-3m) and fcc Al (space group Fm-3m).", "Magnetism: no moments. No lower state came from starting with parallel or opposed spins.", "Band gap (revPBE): none, so it is a metal. The density of states at the Fermi level, averaged over about 0.1 eV, is 0.35 per eV per atom."]}, "run_times": {"this_calculation": ["The learned potential PET-OMat, first guess at the structure, which DFT may not use (51 atoms): 12 s on 4 vCPUs (AMD EPYC).", "revPBE single point, 28 runs: from 10 s (51 atoms, 60 k-points, light settings) to 2.8 min (51 atoms, 64 k-points, spin-polarised, light settings) on 16 vCPUs, summing to 22 min.", "revPBE relaxation, 3 runs (51 atoms): from 67 s (72 k-points, 6 steps) to 73 s (64 k-points, spin-polarised, 7 steps) on 16 vCPUs (AMD EPYC), summing to 3.5 min.", "revPBE single point, 3 runs (51 atoms, 48 k-points, spin-polarised, light settings): 4.2 to 5.5 min each on 16 vCPUs (AMD EPYC), summing to 14 min.", "revPBE single point with band energies (51 atoms, 72 k-points, bands at 116 k-points): 56 s on 16 vCPUs (AMD EPYC).", "Together these used 11 vCPU-hours."]}}